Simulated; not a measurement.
{"formula": "Fe2P3S", "space_group": "Pm", "property": "plasma frequency and Fermi velocity", "method": {"name": "r²SCAN", "program": "The DFT code and BoltzTraP2 26.3.1", "known_error": "In our tests on 28 metals, its plasma frequencies missed the measured ones by 13% in the median and were mostly too high, most of all in the magnets Fe and FeSn, at 1.7 and 2.6 times the measured."}, "notes": ["BoltzTraP2 interpolated the bands from 684 irreducible k-points. The sums over the Fermi surface are at 300 K, without spin–orbit coupling. The plasma frequency is Drude's, unscreened. All electrons are taken to have one mean free path λ, which isn't calculated. Correlations that make electrons heavier are left out.", "These are the figures of the magnetic order that is given, and can change much with that order.", "The remaining notes are on the crystal's structure and ground state.", "r²SCAN can give a metal moments that are too large, or that the real one lacks, and can choose the wrong order."], "caution": "The crystal's structure or ground state is in some doubt; see the notes after the results.", "structure": {"cell": {"a": 4.801, "b": 2.915, "c": 5.587, "beta": 90.3}, "sites": [["Fe", "1a", 0, 0, 0], ["Fe", "1b", 0.495, 0.5, 0.4967], ["P", "1a", 0.1712, 0, 0.6271], ["P", "1a", 0.8221, 0, 0.3699], ["P", "1b", 0.6775, 0.5, 0.8622], ["S", "1b", 0.322, 0.5, 0.1233]], "relaxed_in": "r²SCAN", "starting_structure": "a calculated one from the Open Quantum Materials Database"}, "values": {"plasma_frequency_eV": 2.1, "rms_fermi_velocity_1e5_m_per_s": 3.5, "resistivity_times_mean_free_path_1e-16_ohm_m2": 39.5, "lowest_plasma_frequency_eV": 1.37, "highest_plasma_frequency_eV": 2.86, "resistivity_times_mean_free_path_along_best_axis_1e-16_ohm_m2": 21.0, "resistivity_times_mean_free_path_along_worst_axis_1e-16_ohm_m2": 89.1, "spin_polarisation_of_current_percent": 9}, "ground_state": {"method": "r²SCAN", "program": "dft", "energy_above_hull_meV_per_atom": 44, "magnetic_order": "ferrimagnetic", "kind_of_order_is_decided_in_this_method": false}, "notes_on_the_results": {"notes": ["The plasma frequency is 2.86 eV along b, 1.77 at 9° from [101] and 1.37 along [10−1], with a root mean square of 2.10.", "The resistivity times λ is 21.0 × 10⁻¹⁶ Ω m² along b, 58.2 at 10° from [101] and 89.1 along [10−1], with a harmonic mean of 39.5.", "The mean plasma frequency is 1.55 eV for the majority spin and 1.42 eV for the minority spin, which add in squares. In these sums the two spins have 0.08 and 0.10 states per eV and atom, with root-mean-square velocities of 3.77 and 3.23 × 10⁵ m/s. With one relaxation time, the current's spin polarisation is 9%, in favour of the majority spin.", "The remaining notes are on the crystal's structure and ground state.", "The magnetic order is undecided, since the lowest states are too close to rank with confidence."]}, "run_times": {"this_property": ["r²SCAN single point with band energies, 3 runs (6 atoms, 1,080 k-points, spin-polarised): from 23 s (bands at 320 k-points) to 36 s (bands at 258 k-points) on 16 vCPUs (AMD EPYC), summing to 88 s.", "BoltzTraP2, band interpolation and Boltzmann transport, 2 runs (6 atoms, 4 bands): 3 s (258 irreducible k-points) and 4 s (684 irreducible k-points) on 4 vCPUs (AMD EPYC).", "Together these used 24 vCPU-minutes."]}}